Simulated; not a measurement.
{"material": "amorphous HfO₂", "defect": "Au in place of Hf", "method": "These results are calculated by density functional theory, in the hybrid HSE06 unless a key names another functional. The film is modelled by 6 periodic cells, with no surface, which were chosen from 12 for a low energy and a wide gap. First the learned potential PET-MAD-S 1.6 quenched them from the melt at about 70 K/ps, with springs to keep hot anions from pairing. r²SCAN then aged each by keeping whichever of over 100 local disturbances lowered it, and r²SCAN+rVV10 relaxed it to zero stress. Plain r²SCAN then relaxed its atoms once more. Each site is a random Hf atom of a cell. The film only relaxes about the defect, and isn't melted or annealed with it, so an impurity that was there during growth may be bonded otherwise. Our plane-wave PAW DFT code relaxed each charge at fixed volume and spin, first in r²SCAN (500 eV) from distorted starts and from the neighbouring charges' structures, and then in HSE06 (450 eV) from the best of those, at Γ. Spin–orbit coupling and zero-point motion are left out. Charged cells have Kumagai and Oba's correction, and vertical levels that of Gake et al., both in our own code, with the film's dielectric constants from perturbation theory in r²SCAN, at Γ in one to three of its cells.", "known_error": "In our tests, mostly on vacancies, H and main-group guests in oxides and nitrides, a site's thermodynamic level in HSE06 moved by 0.05 eV in VASP at the same structures (root mean square), by 0.2 in a cell four times as large, and by 0.2 with 60% more starts, which moved a mean of six sites by 0.1. Most hardly moved, and a few by 1 eV or more. Those starts moved HSE06's vertical levels by 0.4 eV, and formation energies in both HSE06 and r²SCAN by 0.2, apart from two sites in Si₃N₄. Where we compared them, HSE06's gaps of such cells lay from about 1.5 eV under measured ones (SiO₂ and AlN) to about 1 over (Nb₂O₅), so whether a level near an edge is in a real film's gap isn't settled.", "check_against_measurements": "In HSE06, eleven vertical levels in amorphous oxides were 0.9 eV from measured absorption, photoemission and detrapping energies (root mean square), which misses our bar of 0.6, though an absorption also has the attraction that these leave out. The error in a change was 1.2 eV, against 2.1 for predicting none. HSE06's thermodynamic levels in two silicate glasses failed against redox potentials in melts: under 80% of pairs were in order, and changes were worse than predicting none. A melt compensates each charge and these cells don't, and the errors follow the defect's charge, by about 1 eV for each unit.", "definitions": "A level is the Fermi level at which two relaxed charges are equal in energy, whatever barrier lies between them. A vertical level keeps the atoms of its first charge, and has no attraction between electron and hole. Each method's edges are its own highest filled and lowest empty levels of the same cell with nothing added. They can be tail states, and they and the film's own traps can lie on the miscoordinated atoms that a fast quench leaves. U is the level at which a charge gains an electron less that at which it loses one. It is given only at sites where every carrier is on or beside the defect, and the spin on the Au changes in both steps with no bond between anions made or broken, so its mean needn't be the difference of the mean levels. A carrier counts as spread if under about half of it lies in a sphere of 15 atoms' volume. So small a cell can't hold a shallow, hydrogen-like state. A state with no unpaired electron is spin-restricted. Each method has its own state of each charge, which is the lowest that it found, except that one with a spread carrier has to be 0.7 eV lower to count, and one with a carrier trapped elsewhere 0.5 eV. Charges that weren't tried can be lower, as the film itself can trap further carriers. A bond is any contact within 0.45 Å of the covalent radii's sum that no third atom bridges at over 80°. Formation energies have the Fermi level at the method's own valence edge, and exchange atoms with fcc Au and hcp Hf. They leave out what the glass itself gained, where undoing the defect shows a gain. If the Au held all the change, its formal valence would be the charge plus 4. An atom's spin or share is that in its Voronoi cell.", "charges_tried": ["0", "−1", "−2", "−3"], "site": "1 of 6", "place_angstrom": [4.3, 10.54, 1.34], "bonds_of_the_Hf_that_was_there_in_r2scan": "O at 1.99, O at 2.05, O at 2.08, O at 2.09, O at 2.14, O at 2.18 Å", "the_host_cells_atoms_by_number_of_bonds_in_r2scan": {"Hf": {"6": 14, "7": 14, "8": 8}, "O": {"2": 1, "3": 41, "4": 29, "5": 1}}, "structure_before_relaxing_made_from_the_r2scan_host": {"lattice_angstrom": [[10.566, 0.143, -0.157], [0.142, 10.863, -0.103], [-0.16, -0.101, 11.085]], "positions_angstrom": {"Hf1": [2.83, 9.88, 4.2], "Hf2": [1.1, 7.46, 5.82], "Hf3": [1.39, 3.92, 6.67], "Hf4": [3.85, 0.9, 6.82], "Hf5": [7.63, 8.93, 0.02], "Hf6": [0.51, 0.97, 2.54], "Hf7": [5.43, 5.91, 0.82], "Hf8": [6.88, 2.79, 9.57], "Hf9": [0.2, 3.37, 9.79], "Hf10": [7.76, 5.95, 9.0], "Hf11": [4.7, 8.28, 9.58], "Hf12": [6.27, 1.46, 5.02], "Hf13": [2.4, 4.17, 1.29], "Hf14": [9.91, 8.02, 3.05], "Hf15": [9.15, 10.54, 5.29], "Hf16": [3.37, 2.3, 9.87], "Hf17": [4.66, 7.24, 6.59], "Hf18": [7.89, 0.35, 2.36], "Hf19": [9.37, 0.56, 10.02], "Hf20": [6.86, 10.21, 8.13], "Hf21": [10.09, 8.23, 8.78], "Hf22": [8.76, 3.55, 6.16], "Hf23": [6.33, 8.5, 3.11], "Hf24": [0.06, 4.59, 3.46], "Hf25": [2.98, 2.38, 4.25], "Hf26": [1.3, 10.69, 7.79], "Hf27": [5.25, 2.62, 1.64], "Hf28": [8.43, 3.65, 1.19], "Hf29": [0.07, 6.25, 0.44], "Hf30": [7.87, 7.48, 5.91], "Hf31": [2.57, 5.91, 9.0], "Hf32": [5.49, 4.24, 6.86], "Hf33": [1.37, 9.25, 11.39], "Hf34": [6.95, 5.21, 3.91], "Hf35": [3.57, 5.76, 3.68], "O36": [3.37, 9.23, 10.92], "O37": [9.57, 8.49, 5.09], "O38": [4.22, 0.54, 4.81], "O39": [8.63, 4.25, 3.15], "O40": [2.27, 2.12, 6.36], "O41": [9.65, 5.28, 9.69], "O42": [1.65, 5.54, 2.61], "O43": [7.63, 1.1, 8.89], "O44": [7.4, 4.0, 7.93], "O45": [3.64, 5.94, 1.58], "O46": [0.39, 12.24, 8.94], "O47": [6.81, 3.52, 5.24], "O48": [5.11, 5.43, 5.17], "O49": [10.19, 3.73, 7.6], "O50": [8.99, 2.66, 10.37], "O51": [10.46, 3.65, 5.08], "O52": [4.62, 2.68, 5.79], "O53": [3.1, 7.26, 5.18], "O54": [4.35, 1.15, 11.2], "O55": [5.33, 8.9, 7.7], "O56": [0.48, 11.11, 0.58], "O57": [2.15, -0.59, 2.12], "O58": [1.9, 2.61, -0.04], "O59": [2.14, 3.74, 8.69], "O60": [1.23, 8.68, 4.12], "O61": [7.28, 10.46, 4.15], "O62": [7.04, 4.73, 10.56], "O63": [3.84, 1.41, 2.5], "O64": [6.16, 7.8, 1.01], "O65": [2.97, 0.69, 8.67], "O66": [1.38, 2.88, 2.81], "O67": [6.01, 9.84, 10.01], "O68": [10.43, 4.32, 0.96], "O69": [8.49, 10.78, 0.35], "O70": [8.93, 7.05, 7.67], "O71": [0.64, 8.7, 7.35], "O72": [0.51, 8.13, 1.46], "O73": [8.61, 9.6, 9.19], "O74": [5.5, 6.5, 3.01], "O75": [8.98, 7.48, 10.52], "O76": [10.68, 6.4, 4.44], "O77": [6.57, 1.85, 3.04], "O78": [4.28, 3.85, 0.23], "O79": [2.4, 4.37, 4.91], "O80": [1.57, 5.08, 10.73], "O81": [3.95, 5.31, 7.51], "O82": [3.97, 3.81, 2.96], "O83": [7.83, 7.12, 3.82], "O84": [8.25, 5.44, 5.61], "O85": [5.99, 8.08, 5.23], "O86": [9.84, 10.76, 3.3], "O87": [0.06, 11.17, 6.43], "O88": [6.11, -0.6, 1.78], "O89": [9.62, 6.34, 2.04], "O90": [6.39, 6.3, 7.3], "O91": [4.21, 6.37, 10.19], "O92": [3.28, 7.69, 8.19], "O93": [6.61, 7.43, 9.67], "O94": [6.91, 2.36, 0.45], "O95": [5.85, 0.65, 6.95], "O96": [9.22, 1.97, 2.02], "O97": [1.09, 7.4, 10.07], "O98": [8.2, 1.56, 5.74], "O99": [6.47, 4.42, 1.95], "O100": [8.0, 9.49, 6.66], "O101": [0.52, 9.84, 9.56], "O102": [8.29, 8.94, 2.13], "O103": [1.32, 5.94, 7.26], "O104": [1.69, 0.76, 4.18], "O105": [2.78, 10.13, 6.31], "O106": [4.37, 9.18, 3.05], "O107": [5.03, 2.86, 8.65], "Au108": [4.3, 10.54, 1.34]}}, "gap_in_hse06_ev": 5.63, "gap_in_r2scan_ev": 4.49, "levels": [{"charges": "0/−1", "above_valence_edge_in_hse06_ev": 1.02, "below_conduction_edge_in_hse06_ev": 4.62, "above_valence_edge_in_r2scan_ev": 0.36, "notes_on_hse06": ["Here the spin changes on the atoms beside the Au, and hardly on the Au itself."]}, {"charges": "−1/−2", "above_valence_edge_in_hse06_ev": 2.73, "below_conduction_edge_in_hse06_ev": 2.9, "above_valence_edge_in_r2scan_ev": 1.98}, {"charges": "−2/−3", "above_valence_edge_in_hse06_ev": 2.34, "below_conduction_edge_in_hse06_ev": 3.29, "above_valence_edge_in_r2scan_ev": 1.6}, {"charges": "−1/−3", "above_valence_edge_in_hse06_ev": 2.54, "below_conduction_edge_in_hse06_ev": 3.1, "above_valence_edge_in_r2scan_ev": 1.79}], "vertical_levels": [{"from_charge": "0", "to_charge": "−1", "above_valence_edge_in_hse06_ev": 2.7, "below_conduction_edge_in_hse06_ev": 2.93}, {"from_charge": "−1", "to_charge": "−2", "above_valence_edge_in_hse06_ev": 4.4, "below_conduction_edge_in_hse06_ev": 1.24}, {"from_charge": "−2", "to_charge": "−1", "above_valence_edge_in_hse06_ev": 1.17, "below_conduction_edge_in_hse06_ev": 4.46}, {"from_charge": "−2", "to_charge": "−3", "above_valence_edge_in_hse06_ev": 3.99, "below_conduction_edge_in_hse06_ev": 1.64}, {"from_charge": "−3", "to_charge": "−2", "above_valence_edge_in_hse06_ev": 1.03, "below_conduction_edge_in_hse06_ev": 4.61}], "u_by_charge_in_hse06_ev": {"−2": -0.39}, "states_in_hse06": [{"charge": "0", "unpaired_electrons": 1, "carriers": "on or beside the defect", "lowest_of_the_charges_tried_at_fermi_levels": "below 1.02 eV", "formation_energy_in_r2scan_ev": 12.43, "bonds_of_the_added_Au": "O at 1.95, O at 1.97, O at 1.99, O at 2.02 Å", "atoms_with_most_spin": [{"atom": "O54", "spin": 0.69, "from_the_added_atom_angstrom": 2.0, "bonds": "Au at 1.99, Hf at 2.28, Hf at 2.43 Å"}, {"atom": "O63", "spin": 0.26, "from_the_added_atom_angstrom": 2.9, "bonds": "Hf at 2.06, Hf at 2.15, Hf at 2.27 Å"}], "other_minima": [{"uncorrected_energy_over_this_in_hse06_ev": 0.16, "unpaired_electrons": 1}], "unpaired_electrons_tried_in_either_method": [1, 3], "starts": {"HSE06": 4, "r²SCAN": 17}, "largest_force_ev_per_angstrom": 0.025, "relaxed_positions_of_atoms_that_moved_over_0.15_angstrom": {"Hf2": [1.25, 7.46, 5.84], "Hf7": [5.58, 5.87, 0.63], "Hf8": [6.61, 2.81, 9.69], "Hf13": [2.12, 3.94, 1.34], "Hf14": [10.04, 8.16, 3.01], "Hf16": [3.3, 2.33, 9.73], "Hf24": [0.02, 4.73, 3.48], "Hf27": [5.2, 2.87, 1.68], "Hf33": [1.43, 9.39, 11.33], "Hf35": [3.67, 5.58, 3.71], "O36": [3.22, 9.19, 10.62], "O37": [9.46, 8.52, 4.97], "O38": [4.19, 0.7, 4.67], "O42": [1.85, 5.53, 2.64], "O43": [7.47, 1.12, 9.0], "O44": [7.28, 3.99, 8.03], "O45": [3.98, 4.84, 1.47], "O48": [5.18, 5.52, 5.29], "O54": [4.14, 1.03, 11.6], "O63": [3.27, 2.28, 2.07], "O64": [6.3, 7.67, 1.11], "O66": [1.14, 2.97, 2.98], "O74": [5.34, 6.45, 2.93], "O77": [6.4, 1.78, 2.96], "O78": [4.91, 3.47, -0.38], "O81": [4.05, 5.29, 7.68], "O82": [4.58, 3.72, 3.57], "O83": [7.72, 6.99, 3.8], "O89": [9.75, 6.44, 2.06], "O91": [4.06, 6.42, 10.35], "O93": [6.49, 7.29, 9.8], "O95": [5.86, 0.49, 6.77], "O107": [4.94, 2.51, 8.37], "Au108": [4.37, 10.45, 1.67]}}, {"charge": "−1", "unpaired_electrons": 0, "carriers": "on or beside the defect", "lowest_of_the_charges_tried_at_fermi_levels": "above 1.02 eV and below 2.54 eV", "formation_energy_in_r2scan_ev": 12.79, "correction_included_in_hse06_ev": 0.16, "bonds_of_the_added_Au": "O at 1.95, O at 1.99, O at 2.04, O at 2.04 Å", "unpaired_electrons_tried_in_either_method": [0, 2], "starts": {"HSE06": 1, "r²SCAN": 16}, "largest_force_ev_per_angstrom": 0.028, "relaxed_positions_of_atoms_that_moved_over_0.15_angstrom": {"Hf2": [1.29, 7.45, 5.84], "Hf4": [3.92, 0.99, 6.92], "Hf7": [5.55, 5.82, 0.62], "Hf8": [6.62, 2.8, 9.71], "Hf13": [2.08, 3.92, 1.39], "Hf14": [10.07, 8.21, 3.0], "Hf16": [3.4, 2.16, 9.92], "Hf24": [-0.03, 4.76, 3.49], "Hf27": [5.16, 2.85, 1.67], "Hf33": [1.44, 9.42, 11.33], "Hf34": [6.8, 5.08, 3.89], "Hf35": [3.67, 5.56, 3.71], "O36": [3.22, 9.18, 10.63], "O37": [9.39, 8.53, 4.91], "O38": [4.19, 0.72, 4.69], "O42": [1.83, 5.52, 2.69], "O43": [7.48, 1.12, 8.99], "O44": [7.27, 3.99, 8.04], "O45": [3.95, 4.82, 1.52], "O48": [5.19, 5.54, 5.31], "O51": [10.44, 3.81, 5.13], "O54": [4.23, 1.1, 11.44], "O57": [2.24, -0.42, 2.07], "O63": [3.23, 2.39, 2.27], "O64": [6.29, 7.65, 1.08], "O66": [1.02, 2.98, 3.0], "O72": [0.64, 8.2, 1.36], "O74": [5.29, 6.47, 2.91], "O76": [10.76, 6.55, 4.46], "O77": [6.39, 1.77, 2.96], "O78": [4.96, 3.6, -0.36], "O81": [4.05, 5.27, 7.7], "O82": [4.73, 3.77, 3.61], "O83": [7.65, 6.94, 3.79], "O88": [6.15, -0.73, 1.69], "O89": [9.75, 6.48, 2.07], "O91": [4.05, 6.42, 10.35], "O93": [6.5, 7.28, 9.77], "O95": [5.87, 0.5, 6.77], "O97": [1.02, 7.33, 9.93], "O107": [4.94, 2.44, 8.45], "Au108": [4.39, 10.54, 1.61]}}, {"charge": "−2", "unpaired_electrons": 1, "carriers": "on or beside the defect", "formation_energy_in_r2scan_ev": 14.77, "correction_included_in_hse06_ev": 0.44, "bonds_of_the_added_Au": "O at 2.05, O at 2.13, O at 2.25, O at 2.30 Å", "atoms_with_most_spin": [{"atom": "Au108", "spin": 0.51}, {"atom": "O106", "spin": 0.15, "from_the_added_atom_angstrom": 2.3, "bonds": "Hf at 2.01, Hf at 2.03, Au at 2.30 Å"}, {"atom": "O57", "spin": 0.1, "from_the_added_atom_angstrom": 2.1, "bonds": "Hf at 2.10, Au at 2.13, Hf at 2.20, Hf at 2.26 Å"}], "unpaired_electrons_tried_in_either_method": [1], "starts": {"HSE06": 1, "r²SCAN": 17}, "largest_force_ev_per_angstrom": 0.039, "relaxed_positions_of_atoms_that_moved_over_0.15_angstrom": {"Hf7": [5.82, 5.82, 0.4], "Hf8": [6.41, 2.6, 9.58], "Hf10": [7.7, 5.74, 9.09], "Hf13": [2.39, 3.94, 1.32], "Hf14": [10.06, 8.15, 3.04], "Hf16": [3.17, 2.25, 9.59], "Hf35": [3.59, 5.77, 3.85], "O36": [3.26, 9.33, 10.7], "O38": [4.18, 0.65, 4.68], "O42": [2.01, 5.59, 2.49], "O44": [7.38, 3.78, 7.86], "O45": [4.25, 4.29, 0.57], "O53": [3.11, 7.2, 5.33], "O54": [4.75, 1.84, 10.67], "O62": [7.76, 5.29, 11.19], "O63": [3.52, 1.86, 2.07], "O64": [6.26, 7.71, 1.1], "O70": [8.78, 7.04, 7.77], "O72": [0.69, 8.13, 1.47], "O74": [5.26, 6.39, 2.89], "O75": [9.1, 7.64, 10.62], "O76": [10.85, 6.45, 4.43], "O77": [6.44, 1.78, 2.97], "O78": [6.14, 4.69, -1.38], "O82": [4.07, 3.9, 3.11], "O83": [7.67, 7.03, 3.79], "O89": [9.83, 6.42, 2.14], "O91": [4.04, 6.52, 10.42], "O93": [6.53, 7.23, 9.86], "O94": [7.04, 2.5, 0.44], "O95": [5.84, 0.54, 6.83], "O106": [4.32, 8.93, 3.31], "O107": [4.75, 2.62, 8.22], "Au108": [4.29, 10.58, 1.71]}}, {"charge": "−3", "unpaired_electrons": 0, "carriers": "on or beside the defect", "lowest_of_the_charges_tried_at_fermi_levels": "above 2.54 eV", "formation_energy_in_r2scan_ev": 16.37, "correction_included_in_hse06_ev": 0.95, "bonds_of_the_added_Au": "O at 2.04, O at 2.12 Å", "unpaired_electrons_tried_in_either_method": [0, 2], "starts": {"HSE06": 1, "r²SCAN": 16}, "largest_force_ev_per_angstrom": 0.028, "relaxed_positions_of_atoms_that_moved_over_0.15_angstrom": {"Hf1": [2.83, 9.96, 4.04], "Hf7": [5.82, 5.8, 0.38], "Hf8": [6.25, 2.59, 9.53], "Hf10": [7.67, 5.74, 9.06], "Hf13": [2.4, 3.95, 1.33], "Hf14": [10.1, 8.14, 3.03], "Hf16": [2.93, 2.11, 9.43], "Hf23": [6.18, 8.37, 3.08], "Hf27": [5.25, 2.76, 1.54], "Hf35": [3.59, 5.74, 3.87], "O36": [3.26, 9.32, 10.77], "O38": [4.18, 0.64, 4.61], "O40": [2.28, 2.14, 6.54], "O41": [9.75, 5.38, 9.58], "O42": [2.0, 5.58, 2.54], "O44": [7.32, 3.76, 7.84], "O45": [4.26, 4.4, 0.69], "O46": [0.86, 12.28, 8.94], "O50": [9.17, 2.6, 10.39], "O53": [3.11, 7.13, 5.36], "O54": [4.55, 2.01, 10.61], "O57": [1.91, -0.58, 2.25], "O62": [7.75, 5.24, 11.13], "O63": [3.39, 1.93, 2.04], "O64": [6.34, 7.63, 1.14], "O65": [3.12, 0.33, 8.55], "O66": [1.27, 3.0, 2.9], "O70": [8.77, 7.04, 7.76], "O72": [0.72, 8.09, 1.44], "O74": [5.25, 6.36, 2.91], "O75": [9.1, 7.66, 10.62], "O76": [10.83, 6.43, 4.46], "O78": [6.09, 4.7, -1.42], "O82": [4.12, 3.87, 3.17], "O83": [7.66, 7.02, 3.79], "O87": [-0.05, 11.14, 6.56], "O88": [6.23, -0.85, 1.77], "O89": [9.83, 6.41, 2.14], "O91": [4.04, 6.55, 10.4], "O93": [6.52, 7.23, 9.85], "O94": [6.97, 2.52, 0.37], "O95": [5.87, 0.53, 6.79], "O102": [8.46, 8.95, 2.12], "O104": [1.66, 0.92, 4.23], "O106": [4.28, 8.86, 3.31], "O107": [4.65, 2.58, 8.16], "Au108": [4.6, 11.02, 1.48]}}]}